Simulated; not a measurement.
{"formula": "Ti3Ni4As4", "space_group": "I-42m", "property": "band gap under pressure", "method": {"name": "r²SCAN, from cells of slightly less and more volume with the shape and atoms relaxed, at 0 K", "program": "dft", "known_error": "In our tests of r²SCAN on nine mostly stiff crystals without moments, the gap's dE/d ln V was on average 1.0 eV from the measured one and its dE/dP 7 meV per GPa, though a soft crystal's error per GPa can be many times that."}, "caution": "Some of these results are doubtful; see the notes after them.", "values": {"gap_slope_with_pressure_meV_per_GPa": 0.7, "gap_slope_with_log_volume_eV": -0.1, "least_direct_gap_slope_with_log_volume_eV": -0.23, "hydrostatic_bulk_modulus_GPa": 143}, "structure": {"cell": {"a": 5.578, "c": 11.033}, "sites": [["Ti", "2a", 0, 0, 0], ["Ti", "4d", 0, 0.5, 0.25], ["Ni", "8i", 0.2447, 0.2447, 0.1273], ["As", "4c", 0, 0.5, 0], ["As", "4e", 0, 0, 0.2568]], "relaxed_in": "r²SCAN", "starting_structure": "a calculated one from the Open Quantum Materials Database"}, "ground_state": {"method": "r²SCAN", "program": "dft", "energy_above_hull_meV_per_atom": 0, "band_gap_eV": 0.9, "magnetic_order": "none"}, "notes_on_the_results": {"notes": ["With 2% less and more volume (steps of 0.02 in ln V), and the shape and atoms relaxed, the pressure changes by +3.00 and −2.73 GPa, which is a bulk modulus of 143 GPa. Each 1% of volume changes a by 0.33% and c by 0.34%.", "The r²SCAN gap changes by +2 meV when squeezed and by −2 meV when stretched, so dE/d ln V is −0.10 eV and dE/dP is 0.7 meV per GPa.", "The least direct gap changes by +5 meV when squeezed and by −5 meV when stretched, so its dE/d ln V is −0.23 eV and its dE/dP is 1.6 meV per GPa.", "A slope of under 1 eV in the volume is within the method's error, so even its sign is unsure.", "The remaining notes are on the crystal's structure and ground state.", "At its size, the gap in r²SCAN is typically 20 to 40% too narrow, by our tests, and can be under half the real one."]}, "run_times": {"this_property": ["r²SCAN relaxation in a fixed cell, 5 runs (11 atoms, 245 k-points): from 7 s (2 steps) to 17 s (3 steps) on 16 vCPUs, summing to 61 s.", "r²SCAN single point with band energies, 3 runs (11 atoms, 147 k-points): from 27 s (bands at 39 k-points) to 31 s (bands at 42 k-points) on 4 vCPUs (Intel Xeon), summing to 88 s.", "Together these used 22 vCPU-minutes."]}}